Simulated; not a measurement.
{"formula": "Ba2AgAu4Sb3", "space_group": "P-4m2", "property": "relaxed structure and formation energy", "method": {"name": "r²SCAN+rVV10", "program": "dft"}, "notes": ["A learned potential took the relaxation's first steps, and DFT finished it. No distortion of lower symmetry was looked for, except any that an order of spins or orbitals brings, so the crystal may be unstable against one.", "The values with spin–orbit coupling rest on a further run, with no atom moved. All the others leave it out.", "The hull is built from a list of measured and predicted phases of these elements, in the same method. Most of those were relaxed by a learned potential and then loosely by DFT, which in a few left the potential's cell as it was.", "In our tests the cohesive energies of 22 transition metals missed by 0.4 eV per atom on average, and a compound carries its elements' errors in proportion.", "The states at the Fermi level are averaged over about 0.1 eV.", "A label such as Au1 counts that element's sites, in the structure's order.", "The formation energy is relative to bcc Ba, fcc Ag, fcc Au and rhombohedral Sb.", "Our list of phases has no other structure of this formula, so none was compared."], "structure": {"cell": {"a": 4.818, "c": 11.008}, "sites": [["Ba", "2g", 0, 0.5, 0.2547], ["Ag", "1a", 0, 0, 0], ["Au", "1c", 0.5, 0.5, 0.5], ["Au", "1d", 0, 0, 0.5], ["Au", "2g", 0, 0.5, 0.8758], ["Sb", "1b", 0.5, 0.5, 0], ["Sb", "2g", 0, 0.5, 0.6305]], "relaxed_in": "r²SCAN+rVV10", "before_relaxation": {"source": "a calculated one from the Alexandria database", "space_group": "P-4m2", "cell": {"a": 4.871, "c": 11.25}, "sites": [["Ba", "2g", 0, 0.5, 0.255], ["Ag", "1a", 0, 0, 0], ["Au", "1c", 0.5, 0.5, 0.5], ["Au", "1d", 0, 0, 0.5], ["Au", "2g", 0, 0.5, 0.8733], ["Sb", "1b", 0.5, 0.5, 0], ["Sb", "2g", 0, 0.5, 0.6304]]}}, "values": {"formation_energy_eV_per_atom": -0.634, "energy_above_hull_meV_per_atom": 34, "cohesive_energy_eV_per_atom": 3.76, "band_gap_eV": 0.0, "states_at_fermi_level_per_eV_per_atom": 0.27, "unenhanced_sommerfeld_coefficient_mJ_per_K2_per_mol_of_atoms": 0.64, "density_g_per_cm3": 9.98, "volume_Å3_per_atom": 25.55, "magnetic_order": "none", "formation_energy_with_spin_orbit_eV_per_atom": -0.634, "band_gap_with_spin_orbit_eV": 0.0, "states_at_fermi_level_with_spin_orbit_per_eV_per_atom": 0.27, "dimensions_of_bonding": 3, "is_polar": false, "nearest_neighbours_Å": {"Au–Sb": 2.7, "Ag–Au": 2.77, "Ba–Au": 3.62}, "neighbours": {"Ba": "8 Au (4 at 3.62 and 4 at 3.70 Å), 6 Sb (4 at 3.63 and 2 at 3.70 Å) and 2 Ag at 3.70 Å [1 more Sb at 4.14 Å]", "Ag": "4 Au at 2.77 Å, 4 Sb at 3.41 Å and 4 Ba at 3.70 Å", "Au1 and Au2": "4 Sb at 2.80 Å, 4 Au at 3.41 Å and 4 Ba at 3.62 Å", "Au3": "3 Sb (1 at 2.70 and 2 at 2.77 Å), 2 Ag at 2.77 Å and 4 Ba at 3.70 Å", "Sb1": "4 Au at 2.77 Å, 4 Ag at 3.41 Å and 4 Ba at 3.70 Å [distorted cuboctahedron]", "Sb2": "5 Au (1 at 2.70 and 4 at 2.80 Å) and 4 Ba at 3.63 Å [1 more Ba at 4.14 Å]"}, "lowest_mixture_of_other_formulas": [{"formula": "BaAu2Sb2", "space_group": "P2_1/m", "share_of_atoms": 0.5, "formation_energy_eV_per_atom": -0.668, "structure_is_from": "the Materials Project"}, {"formula": "BaAuSb", "space_group": "P6_3/mmc", "share_of_atoms": 0.3, "formation_energy_eV_per_atom": -1.061, "structure_is_from": "the Materials Project"}, {"formula": "AgAu", "space_group": "P4/mmm", "share_of_atoms": 0.2, "formation_energy_eV_per_atom": -0.078, "structure_is_by_analogy": true}], "energy_above_that_mixture_meV_per_atom": 34}, "notes_on_the_results": {"notes": ["No lower state came from starting with parallel spins."], "on_the_method": {"known_error": "On compounds with a large volume per atom in our tests, it missed measured formation enthalpies by 0.06 eV per atom and volumes by 1.7% on average. Its competing phases and elements may have used any of our builds. Put on one zero, their energies agreed within 0.13 meV per atom in nine of ten, but about one magnetic run in fifty ended in another state."}}, "run_times": {"relaxation_and_ground_state": ["The learned potential PET-MAD, first guess at the structure, which DFT may not use (10 atoms): 11 s on 4 vCPUs (AMD EPYC).", "r²SCAN+rVV10 single point, 5 runs (10 atoms): from 14 s (128 k-points, light settings) to 28 s (384 k-points) on 4 vCPUs (AMD EPYC), summing to 1.8 min.", "r²SCAN+rVV10 relaxation (10 atoms, 144 k-points, 5 steps): 16 s on 16 vCPUs (AMD EPYC).", "r²SCAN+rVV10 single point with band energies (10 atoms, 192 k-points, bands at 101 k-points): 20 s on 16 vCPUs (AMD EPYC).", "r²SCAN+rVV10 single point with density of states (10 atoms, 72 k-points, 576-point k-mesh for the density of states): 7 s on 16 vCPUs (AMD EPYC).", "r²SCAN+rVV10+SOC single point with density of states (10 atoms, 72 k-points, 576-point k-mesh for the density of states): 41 s on 16 vCPUs (AMD EPYC).", "Together these used 30 vCPU-minutes."]}}